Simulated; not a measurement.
{"property": "capture of carriers at a defect's level", "host": "wurtzite ZnO", "formula": "ZnO", "space_group": "P6_3mc", "defect": "Sn on a site of Zn next to Sn on a site of Zn", "symbol": "Sn_Zn–Sn_Zn", "level": "(+3/+2)", "series": ["Capture at the levels of Sn_Zn–Sn_Zn in wurtzite ZnO", "Capture at the (+3/+2) level of Sn_Zn in wurtzite ZnO, alone and with a neighbouring defect"], "method": "Every value is calculated by DFT, and not measured, in our plane-wave PAW DFT code. Each is under its method's name: the screened hybrid HSE06; DD-r²SCAN, which is r²SCAN with a share of 1/ε∞ = 0.229 of unscreened exact exchange; the middle-range hybrid HISS; or plain r²SCAN, whose gap is too narrow. The cell has 140 sites, on r²SCAN's lattice, with one mean-value k-point and smooth cutoffs centred on 510 eV (HSE06 and HISS) and 540 eV (DD-r²SCAN and r²SCAN). Each charge's start came from a search of many sites, shapes and spins in r²SCAN and HSE06, on an earlier build. HSE06 relaxed those starts. To find two states that a downhill path joins, one charge's structure is then given the other charge and relaxed. Each method relaxed both states at those spins, and followed each along the line through the minima, with closed shells kept unpolarised. Lower electronic states were searched for at both minima's structures, and not at the other points. The points take a looser SCF tolerance than the default, which moved a test's energy by under 0.2 meV. Where the carrier leaves its orbital on the defect, the difference of the two curves is extended as a straight line. Levels have Kumagai and Oba's correction (Phys. Rev. B 89, 195205), and count from that method's own band edges. The ions beyond the cell are added, as a second vibration that a point charge displaces, to the relaxation energies, Huang–Rhys factors, light, barriers and cross-sections. Cross-sections follow Alkauskas, Yan and Van de Walle (Phys. Rev. B 90, 075202), on each method's anharmonic curves. All take HSE06's electron–phonon coupling with the bands within 26 meV of the edge, uncorrected for the cell's charge, and a point charge's Sommerfeld factor at HSE06's harmonic mean mass. That analysis is by our own code. There is no spin–orbit coupling, dispersion term, vibrational entropy or narrowing of the gap by vibrations.", "lab_check": {"result": "This kind missed most of the marks that were set before it was compared with measurements. Only its levels passed. The figures are HSE06's, mostly for Si, Ge and GaN, and no gate oxide or silicon nitride was checked.", "levels": "Passed in HSE06 and DD-r²SCAN, and missed in the other two. 55 of 57 were found, and missed by 0.13 eV on average (10% of the gap), and by up to 0.67. DD-r²SCAN's missed by 0.13, HISS's by 0.18 and r²SCAN's by 0.28. Differences within a host missed by 0.14 eV, which is 90% of their mean size, though those over 0.2 eV had the right sign in 93% of pairs. The only three in oxides (Ga₂O₃ and ZnO) were all about 0.4 eV too shallow (34 to 71% of their depth). HSE06's gaps of GaN and AlN are 8% too narrow, and the other hybrids' 5 to 16% too wide. Oxides' gaps may be further off.", "relaxation_energies": "Missed. 20 were too large by 0.17 eV on average (53% of the measured mean), as an offset and not a factor, and the other hybrids' were larger still. In GaN about 0.07 eV of that comes from how the measured ones are defined. Changes within a host were good to 28%, and those over 0.1 eV had the right sign in 96% of pairs. Ten phonon energies were 37% too low, largely as they leave out the ions beyond the cell.", "light": "Missed. All 16 energies were too low, by 0.45 eV on average (17%; DD-r²SCAN's missed by 12% and HISS's by 11%) and by up to 1.3 in ZnO, though changes over 0.2 eV within a host all had the right sign. Ten widths in GaN were within 11% on average, but their order was unreliable.", "cross_sections": "Missed badly. 30 of 44 got a value. The 16 that release under three times their relaxation energy were off by a median factor of 10, and by up to 10⁵. The other 14 were off by a median factor of about 6,000, and by up to 10¹⁰ or more, nearly all too low, as were all 7 at attractive centres.", "barriers": "Missed. The cross-sections' own had a value for only 11, which missed by 0.02 eV on average, or as much as their size. Of the 16 classical barriers on the curves, 8 were under 0.1 eV, and the rest were 0.12 to 2.3 eV. So a high barrier or a small cross-section here doesn't show that the real capture is slow."}, "known_error": "A random sample, of 69 levels of 25 defects, was repeated in HSE06 in a cell about twice as large, at one k-point. In gaps over 2 eV the levels moved by 0.3% of the gap on average, the relaxation energies by 1.5% of their mean and the barriers by 5% of theirs. In narrower gaps those were 1.3%, 7% and 27%, the last mostly in a few cases. Cross-sections typically moved under twofold, but at worst by over 10⁵ (in Ge). By the later, fuller set of those repeats, about one in nine distances between the minima, and one in seven Huang–Rhys factors, moved by 10% or more. Searching 26 crossings in all coordinates changed their barriers by about 20% of their mean, and lowered 5 by over 0.1 eV. In a small cell, VASP's HSE06 repeated 172 sums of the two relaxation energies to 0.3% of their mean in the wider gaps, and to 0.5% in the narrower. In one more it ended in another electronic state, and was 55% higher. A barrier that rests on an extended curve is rough. Searching 61 defects again, with three times the random moves, found a lower state at 7 of their 183 stable charges (4%).", "definitions": "Q is the mass-weighted distance along the straight line from the higher charge's minimum (x = 0) to the lower's (x = 1). A charge's relaxation energy is its energy at the other's structure above its own minimum. Its phonon energy is from the cell's curvature along Q about that minimum, and its Huang–Rhys factor counts the phonons in its relaxation. A barrier on the curves is the least classical energy at which the two states meet, with the carrier at its band's edge. Tunnelling or a crossing off the line can make a real activation energy far lower, and a repulsive centre's field adds to it. Marcus's is (released − λ)²/4λ, for the mean relaxation energy λ, where the two are within twofold. A capture is inverted if it releases more than the final charge's relaxation energy. Light's energies are vertical ones, between the level and that band's edge. They're given where they lie in the gap and both charges keep the carrier on the defect, and don't show that it glows. A width is at half height, for a Gaussian. It takes one vibration along the line for all those in the cell, and so is narrower than they would give wherever soft and stiff ones both take part. A cross-section is for direct capture by many phonons alone, into one final structure, and is the coefficient over √(3kT/m), with the density-of-states mass. It leaves out capture through excited or hydrogen-like states, other vibrations, Auger capture and light, so a real one can be far larger. The carrier is taken to be in its band, though many oxides trap holes by themselves. A host's atom between the sites, with an empty site beside it, has sometimes just swung aside by about 1 Å, with its bonds whole. A small v is a vacancy.", "notes_with_values_in_HSE06_unless_they_name_another_method": ["Some of these results are doubtful; see the notes after them."], "band_gap_eV": {"HSE06": 2.54, "DD-r²SCAN": 3.35, "HISS": 3.46, "r²SCAN": 1.26}, "level_above_valence_band_eV": {"HSE06": 1.55, "DD-r²SCAN": 1.98, "HISS": 2.07, "r²SCAN": 0.67}, "distance_between_the_minima_u½Å": {"HSE06": 3.73, "DD-r²SCAN": 3.65, "HISS": 3.54, "r²SCAN": 4.07}, "longest_move_of_an_atom_Å": {"HSE06": 0.47, "DD-r²SCAN": 0.56, "HISS": 0.58, "r²SCAN": 0.38}, "part_of_each_relaxation_energy_from_ions_beyond_the_cell_eV": 0.21, "states": [{"charge": 3, "net_spin_μB": 1, "structure_in_HSE06": "One Sn lies 0.41 Å from a 4-fold site of Zn, with 5 O at 1.97 to 2.15 Å. One Sn lies on a 4-fold site of Zn, with 4 O at 2.01 to 2.10 Å. Those two atoms are 3.53 Å apart. Of the host's other atoms, these have drawn apart: O–Zn from 1.98 to 3.00 Å.", "relaxation_energy_eV": {"HSE06": 0.99, "DD-r²SCAN": 1.16, "HISS": 1.27, "r²SCAN": 0.7}, "phonon_energy_meV": {"HSE06": 21, "DD-r²SCAN": 26, "HISS": 29, "r²SCAN": 15}, "Huang_Rhys_factor": {"HSE06": 41.0, "DD-r²SCAN": 40.0, "HISS": 40.0, "r²SCAN": 35.0}}, {"charge": 2, "net_spin_μB": 0, "structure_in_HSE06": "One Sn lies 0.49 Å from a 4-fold site of Zn, with 5 O at 1.98 to 2.17 Å. One Sn lies on a 4-fold site of Zn, with 4 O at 2.10 to 2.51 Å. Those two atoms are 3.65 Å apart. Of the host's other atoms, these have drawn apart: O–Zn from 1.98 to 2.83 Å.", "relaxation_is_a_rough_one_from_an_extended_curve_in": "HSE06, DD-r²SCAN and r²SCAN", "relaxation_energy_eV": {"HSE06": 0.59, "DD-r²SCAN": 0.69, "HISS": 0.81, "r²SCAN": 0.41}, "phonon_energy_meV": {"HSE06": 20, "DD-r²SCAN": 22, "HISS": 25, "r²SCAN": 14}, "Huang_Rhys_factor": {"HSE06": 22.0, "DD-r²SCAN": 25.0, "HISS": 27.0, "r²SCAN": 17.0}}], "electron_capture": {"reaction": "Sn_Zn–Sn_Zn(+3) + e⁻ → Sn_Zn–Sn_Zn(+2)", "centre": "attractive", "energy_released_eV": {"HSE06": 0.99, "DD-r²SCAN": 1.37, "HISS": 1.39, "r²SCAN": 0.59}, "barrier_rests_on_an_extended_curve_in": "HSE06, DD-r²SCAN, HISS and r²SCAN", "barrier_on_the_curves_eV": {"HSE06": 0.09, "DD-r²SCAN": "0.1 to 0.3, by where the extension begins", "HISS": "0.1 to 0.3, by where the extension begins", "r²SCAN": 0.03}, "Marcus's_barrier_eV": {"HSE06": 0.01, "DD-r²SCAN": 0.05, "HISS": 0.03, "r²SCAN": 0.0}, "emitted_light_eV": {"HISS": 0.58}, "its_width_at_0_K_eV": {"HISS": 0.32}, "absorbed_light_that_frees_the_carrier_eV": {"HSE06": 1.98, "DD-r²SCAN": 2.52, "HISS": 2.66}, "doubts_on_the_cross_section": "A value over 1.7e-13 cm² passes what s-wave scattering allows at 300 K, so it only shows that the capture is very fast.", "direct_multiphonon_cross_section_at_300_K_cm²": {"HSE06": 2.2e-12, "r²SCAN": 1.5e-11}, "in_HSE06": {"coupling_eV_per_u½Å": 0.2, "coupling_taken_at": "Sn_Zn–Sn_Zn(+2)", "Sommerfeld_factor_at_300_K": 27.0, "coefficient_at_300_K_cm³_per_s": 5.2e-05, "cross_section_cm²": {"150 K": 2.7e-12, "450 K": 2.2e-12}, "its_activation_energy_near_300_K_eV": 0.0}}, "hole_capture": {"reaction": "Sn_Zn–Sn_Zn(+2) + h⁺ → Sn_Zn–Sn_Zn(+3)", "centre": "repulsive", "energy_released_eV": {"HSE06": 1.55, "DD-r²SCAN": 1.98, "HISS": 2.07, "r²SCAN": 0.67}, "barrier_on_the_curves_eV": {"HSE06": 0.07, "r²SCAN": 0.0}, "Marcus's_barrier_eV": {"HSE06": 0.18, "DD-r²SCAN": 0.3, "HISS": 0.26, "r²SCAN": 0.01}, "emitted_light_eV": {"HSE06": 0.56, "DD-r²SCAN": 0.83, "HISS": 0.8}, "its_width_at_0_K_eV": {"HSE06": 0.43, "DD-r²SCAN": 0.46, "HISS": 0.48}, "absorbed_light_that_frees_the_carrier_eV": {"HISS": 2.88}, "doubts_on_the_cross_section": "A point charge overstates the repulsion of so heavy or weakly screened a carrier.", "direct_multiphonon_cross_section_at_300_K_cm²": {"HSE06": 1.7e-22, "DD-r²SCAN": 2.2e-23, "HISS": 2.8e-23}, "its_range_among_the_hybrids_in_decades": 0.9, "in_HSE06": {"coupling_eV_per_u½Å": 0.01, "coupling_taken_at": "Sn_Zn–Sn_Zn(+2)", "Sommerfeld_factor_at_300_K": 7.1e-06, "coefficient_at_300_K_cm³_per_s": 1.5e-15, "cross_section_cm²": {"150 K": 1.5e-24, "450 K": 1.6e-21}, "its_activation_energy_near_300_K_eV": 0.16}}, "agreement_between_methods": {"the_level_lies": {"in the gap's upper half": "HSE06, DD-r²SCAN, HISS and r²SCAN"}, "the_lower_barrier_on_the_curves_is": {"neither, within 0.05 eV or both too high": "HSE06 and r²SCAN"}, "the_electron's_capture_is": {"inverted": "HSE06, DD-r²SCAN, HISS and r²SCAN"}, "the_hole's_capture_is": {"inverted": "HSE06, DD-r²SCAN and HISS", "not inverted": "r²SCAN"}, "range_of_λ_among_the_hybrids_as_percent_of_its_mean": 27}, "atoms_in_HSE06": {"orbital_that_takes_the_carrier": "By Löwdin's projections at x = 0.5 and one k-point, which can make like atoms differ, it has 30% on Sn2 (mostly s), 11% on O7 (mostly p), 9% on O6 (mostly p) and 5% on O4 (mostly p), and 8% on the half of the atoms that is furthest from the defect.", "bonds_and_near_distances_that_change_most_Å_from_+3_to_+2": ["O7–Sn2 2.102 → 2.514", "Zn2–O7 2.123 → 2.009", "O7–Zn1 2.123 → 2.009", "O7–Sn1 2.087 → 1.978", "O6–Sn2 2.029 → 2.118", "O5–Sn2 2.011 → 2.096"], "columns": "atom | place at x = 0, in Å from the defect's middle | move to x = 1, in Å | moments at x = 0 and 1, in μB | Bader charges likewise", "nearest_atoms": ["Sn1 | 0.00 -0.93 -1.50 | 0.00 -0.08 -0.07 | 0.03 0.00 | 2.45 2.47", "Sn2 | 0.00 0.93 1.50 | 0.00 -0.11 0.09 | 0.23 0.00 | 2.10 1.55", "O1 | 1.72 -1.88 -1.71 | 0.04 -0.02 -0.11 | 0.01 0.00 | -1.30 -1.30", "O2 | -1.72 -1.88 -1.71 | -0.04 -0.02 -0.11 | 0.02 0.00 | -1.30 -1.30", "O3 | 0.00 1.06 -1.64 | 0.00 -0.07 -0.04 | 0.01 0.00 | -1.31 -1.32", "O4 | -1.61 1.95 0.89 | 0.02 0.04 0.03 | 0.06 0.00 | -1.30 -1.31", "O5 | 1.61 1.95 0.89 | -0.02 0.04 0.03 | 0.06 0.00 | -1.30 -1.31", "O6 | 0.00 1.01 3.53 | 0.00 0.10 0.16 | 0.10 0.00 | -1.29 -1.32", "O7 | 0.00 -0.96 0.58 | 0.00 -0.42 -0.21 | 0.09 0.00 | -1.30 -1.32", "O8 | 0.00 -0.88 -3.65 | 0.00 -0.03 -0.09 | 0.00 0.00 | -1.32 -1.32", "Zn1 | -1.68 -1.89 1.49 | 0.06 0.01 -0.04 | 0.02 0.00 | 1.30 1.30", "Zn2 | 1.68 -1.89 1.49 | -0.06 0.01 -0.04 | 0.02 0.00 | 1.30 1.30"]}, "curves_in_HSE06": {"columns": "x | Q in u½Å | the cell's energy in eV above its own minimum, of Sn_Zn–Sn_Zn(+3) | of Sn_Zn–Sn_Zn(+2). Brackets mark a point that the curve leaves out, as one charge's electrons are changing their state there or before it, and a dash one that wasn't obtained.", "points": ["-1.15 | -4.29 | 2.662 | (3.256)", "-0.95 | -3.54 | 1.459 | (2.034)", "-0.76 | -2.84 | 0.757 | (1.305)", "-0.44 | -1.64 | 0.173 | (0.653)", "0.00 | 0.00 | 0.000 | (0.338)", "0.25 | 0.93 | 0.044 | 0.230", "0.50 | 1.86 | 0.186 | 0.124", "0.75 | 2.80 | 0.433 | 0.036", "1.00 | 3.73 | 0.784 | 0.000", "1.51 | 5.62 | 1.772 | 0.193", "1.88 | 7.02 | 2.681 | 0.612", "2.32 | 8.64 | (3.721) | 1.402", "2.78 | 10.36 | – | 2.603"]}, "host_crystal": {"primitive_cell_Å": ["3.2354 0.0000 0.0000", "-1.6177 2.8020 0.0000", "0.0000 0.0000 5.2115"], "supercell_matrix": [[2, 4, -1], [1, -3, -1], [-4, -3, -1]], "nearest_image_Å": 12.4, "means_over_directions_in_r²SCAN": {"optical_permittivity": 4.36, "static_permittivity": 9.08, "mean_longitudinal_optical_phonon_meV": 70}, "masses_of_one_band_and_valley_in_HSE06": {"electron": {"density_of_states": 0.25, "harmonic_mean": 0.25}, "hole": {"density_of_states": 1.7, "harmonic_mean": 0.7}}}, "notes_on_the_results": {"notes_with_values_in_HSE06_unless_they_name_another_method": ["Sn_Zn–Sn_Zn(+3) is never the lowest charge (a negative U), by at least 0.02 eV: +4 and +2 are equal at 1.52 eV from the valence band's edge.", "This Sn_Zn–Sn_Zn(+2) lies 0.06 eV above the lowest that was found at that charge. The level between the two charges' lowest states is at 1.50 eV from the valence band's edge.", "In the search for starts this pair at +3 lay above its separated parts at every Fermi level, so there it isn't bound, and would last only while they can't move."]}, "run_times": ["HSE06 relaxation and search for lower electronic states in our DFT code, 3 runs (140 atoms): 23 to 27 s each on one H100.", "HSE06 in our DFT code: both charges' relaxations, the points of both curves, and the searches for lower electronic states (140 atoms): 177 s on one H100.", "HSE06 relaxation of the perfect supercell, and band edges in the primitive cell, in our DFT code (140 atoms): 13 s on one H200.", "HSE06 electron–phonon couplings with the band edges in our DFT code (140 atoms): 108 s on one H100.", "DD-r²SCAN in our DFT code: both charges' relaxations, the points of both curves, and the searches for lower electronic states (140 atoms): 194 s on one H100.", "DD-r²SCAN relaxation of the perfect supercell, and band edges in the primitive cell, in our DFT code (140 atoms): 17 s on one H200.", "HISS in our DFT code: both charges' relaxations, the points of both curves, and the searches for lower electronic states (140 atoms): 267 s on one H100.", "HISS relaxation of the perfect supercell, and band edges in the primitive cell, in our DFT code (140 atoms): 26 s on one H200.", "r²SCAN in our DFT code: both charges' relaxations, the points of both curves, and the searches for lower electronic states (140 atoms): 590 s on 32 vCPUs (Intel Xeon 6975P-C).", "r²SCAN relaxation of the perfect supercell, and band edges in the primitive cell, in our DFT code (140 atoms): 12 s on 32 vCPUs (AMD EPYC)."]}